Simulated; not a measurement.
{"formula": "Bi2WO6", "space_group": "Pca2_1", "property": "point defect", "of": {"defect": "F on O's site", "site": ["O", "4a", 0.0701, 0.1422, 0.6092]}, "method": {"name": "HSE06 supercell at one k-point, with the atoms held where r²SCAN left them after a search in PBEsol, and corrected for its size", "program": "VASP 6.6.1, with our DFT code for the band gap and the permittivities, and pydefect 0.10.1 for the correction", "known_error": "Twenty donors' levels were 0.13 eV from measured ones on average, but the eight deeper than 0.1 eV were 0.3 off and the worst 1.2."}, "notes": ["Only the nearest neighbours are listed, so longer bonds may be left out.", "In such a compound of Bi and W, HSE06's gap may be too wide as well as too narrow, and the levels' depths err with it."], "caution": "Some of these results are doubtful; see the notes after them.", "structure": {"cell": {"a": 5.48, "b": 16.569, "c": 5.5}, "sites": [["Bi", "4a", 0.0228, 0.0768, 0], ["Bi", "4a", 0.0242, 0.5768, 0.4917], ["W", "4a", -0.0042, 0.7503, 0.0297], ["O", "4a", 0.0701, 0.1422, 0.6092], ["O", "4a", 0.0755, 0.643, 0.0977], ["O", "4a", 0.2149, 0.7694, 0.7952], ["O", "4a", 0.2283, 0.2688, 0.8498], ["O", "4a", 0.2356, 1.0003, 0.2863], ["O", "4a", 0.2352, 0.5005, 0.7766]], "relaxed_in": "r²SCAN", "starting_structure": "a measured one from the Crystallography Open Database"}, "values": {"host_band_gap_eV": 3.35, "stable_charges": null, "transition_levels": null}, "ground_state": {"method": "r²SCAN", "program": "our DFT code", "energy_above_hull_meV_per_atom": 0, "magnetic_order": "none"}, "notes_on_the_results": {"notes": ["Charges from +1 to −1 were calculated, in a supercell of 144 atoms whose images lie 11.0 Å apart. There, at one mean-value k-point, away from Γ, VASP relaxed twelve defect structures with PBEsol, and then, with r²SCAN, the best at each charge that the defect held. A relaxation stops, often at its first step in the second functional, once it is predicted to gain under 4 meV more in the first or 8 meV in the second, and that gain is counted. One that runs out of steps may have up to 50 meV left. The size correction (after Kumagai and Oba) uses a static permittivity of 34 to 49 by axis. Of three sites it is on the one that is lowest at a charge of +1, by 0.03 and 0.53 eV in PBEsol. Its other charges were started only there, and on another site its levels may differ. Of the six sites that O has, only three were calculated.", "VASP then ran HSE06 on two of the defect's structures and on the perfect cell, with the atoms held. Those are the states that were stable in r²SCAN or might become so, and the hybrid hasn't tested any other charge. The valence-band top is the perfect cell's highest level, moved by r²SCAN's step from its k-point to the true top, and the gap of 3.4 eV is HSE06's by our DFT code. These values leave out spin–orbit coupling, which narrows the ground state's gap by 0.03 eV.", "A charge of −1 isn't counted, since its last carriers may belong to the host, and stay near the defect only in so small a cell. But it may be a real state of the defect.", "As the Fermi level rises through the gap, the defect's charge seems to go from +1 to −1. (+1/−1) isn't settled: at a charge of 0, the search for a trapped electron found only one that has at most a quarter of its orbital on any one atom, and whose depth this method can't give. Such a carrier can still be a small polaron that one atom shares with its neighbours. By r²SCAN or r²SCAN+rVV10, with the self-interaction taken out, most that we examined had over two thirds of their orbital on seven atoms. Whatever that state's energy, the charges +1 and −1 cross 2.91 eV above the valence-band top and 0.44 eV below the conduction-band bottom, so the donor level is at least that deep. The charge of −1 may not be stable at all, since the state at a charge of 0 may lie lower.", "Counting from the valence-band top, the study from r²SCAN's energies, in the same gap, has (+1/−1) unsettled at 3.14 eV. Not all of that study's levels are settled.", "At a charge of +1, it has 1 W at 2.07 Å, where O had 1 W at 1.87 Å. At a charge of −1, it has 1 W at 2.09 Å, where O had 1 W at 1.87 Å, and lies 0.3 Å off the site.", "At a charge of −1 the extra electrons spread widely from each of the search's usual starting structures that settled in PBEsol, whose conduction band lies too low. So three distorted starting structures were relaxed again at a k-point where that band lies 0.36 eV higher. None gave a settled structure with those electrons localised in the gap. A DX centre isn't ruled out.", "The remaining notes are on the crystal's structure and ground state.", "Without spin–orbit coupling, a wide gap in r²SCAN of an oxide of Bi is typically within about 10% of the measured edge of absorption."]}, "run_times": {"this_property": ["Our DFT code, r²SCAN single point (36 atoms, 18 k-points): 54 s on 4 vCPUs (Intel Xeon Platinum 8488C).", "Our DFT code, HSE06 single point with band energies (36 atoms, 18 k-points, bands at 1 k-point): 3.6 min on 16 vCPUs (AMD EPYC).", "Our DFT code, r²SCAN single point with band energies (36 atoms, 36 k-points, bands at 4 k-points): 41 s on 4 vCPUs (AMD EPYC).", "Our DFT code, r²SCAN DFPT Γ-point phonons, permittivity and Born charges with their ground state (36 atoms, 32 k-points, further k-points of its own for the field's response): 10 s on one H100 GPU.", "pydefect, finite-size charge corrections, 16 runs: 2 to 5 s each on 4 vCPUs, summing to 43 s.", "Its runs, timed or not, include those on the perfect crystal, and the semilocal search for the defect's structures."]}}